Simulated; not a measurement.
{"formula": "Ir2ZrIn", "space_group": "I4/mmm", "property": "Bader charges", "method": {"name": "r²SCAN, with Bader's analysis of the density", "program": "our DFT code", "known_error": "In our tests on over 100 crystals, our DFT code's and VASP's mean charges of an element differed by 0.01 e in the median, and by about 0.3 e at most, in perchlorates, where our DFT code's match a calculation with all the electrons."}, "notes": ["A Bader charge is not an oxidation state: in a salt it's usually smaller, and in an alloy it also counts how the atoms share the space.", "Our own script averages the atoms' charges, and gives any maximum of the density on a bond between two like atoms of a non-metal or metalloid to those atoms.", "Electrons between the atoms, as in an electride, count as an atom's unless the density has a maximum there.", "The values leave out spin–orbit coupling."], "values": {"mean_charges_e": {"Ir": -1.22, "Zr": 1.79, "In": 0.65}, "mean_basin_volumes_Å3": {"Ir": 20.9, "Zr": 12.1, "In": 14.6}}, "structure": {"cell": {"a": 4.329, "c": 7.295}, "sites": [["Ir", "4d", 0, 0.5, 0.25], ["Zr", "2a", 0, 0, 0], ["In", "2b", 0, 0, 0.5]], "relaxed_in": "r²SCAN", "starting_structure": "a calculated one from the Open Quantum Materials Database"}, "ground_state": {"method": "r²SCAN", "program": "our DFT code", "energy_above_hull_meV_per_atom": 0, "magnetic_order": "none"}, "run_times": {"this_property": ["Our DFT code, r²SCAN single point with Bader charges (4 atoms, 15×15×15 k-mesh): 19 s on 4 vCPUs (AMD EPYC)."]}}